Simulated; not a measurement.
{"formula": "SiC", "space_group": "P6_3mc", "property": "a dopant's or impurity's charge states, levels and formation energy", "of": {"defect": "interstitial Ni"}, "series": ["Guests between the atoms in SiC (P6_3mc)", "Ni between the atoms in different crystals"], "results": {"r²SCAN": {"method": {"name": "r²SCAN supercell at one k-point, searched from several starting structures in PBEsol, corrected for its size, and set against HSE06's band edges, with the energies of the states that are stable or nearly so from a larger supercell of 184 atoms", "program": "VASP 6.6.1 for the supercells and the alignment of the band edges, and our DFT code for the host's permittivities, gap in HSE06 and competing phases, with our own scripts for the search, the relaxations and the size correction", "known_error": "As it's run here, against 10 measured levels of interstitials (all in Si or Ge), this method was 0.08 eV off on average, or 7% of the gap (18% at worst), where guessing mid-gap is 27% off. Any that it didn't find in the gap (2) count as at its edge. That passed our mark. The tests of the method as it's run here weren't blind: the calculation, and our rules for which values count, were refined after results on those cases had been seen, though nothing was fitted to them. Formation energies were checked only for 8 interstitial 3d metals in Si, and were 0.43 eV (16%) from measured ones on average, and mostly too low.", "formation_energies": "They are VASP's, all raised by 0.01 eV, which is our DFT code's difference from it on single points at a charge of 0, each with its own elements. That is because VASP's PAW files here are lighter."}, "values": {"host_band_gap_in_HSE06_eV": 3.14, "stable_charges": [2, 1, 0], "further_charges_may_be_stable": true, "transition_levels": [{"charges": "+2/+1", "above_valence_band_eV": 0.29, "below_conduction_band_eV": 2.85}, {"charges": "+1/0", "above_valence_band_eV": 0.69, "below_conduction_band_eV": 2.44}], "formation_energy_with_fermi_level_at_valence_band_top_eV": {"+2": 3.32, "+1": 3.61, "0": 4.3}, "formation_energy_with_fermi_level_in_mid_gap_eV": 4.3, "growth_for_these_energies": {"favours_the_defect": "most", "chemical_potentials_from_elements_at_0_K_eV": {"Ni": -0.49}, "in_equilibrium_with": ["elemental C", "solid Ni₂Si from the Materials Project"]}, "unpaired_electrons": {"+2": 2, "+1": 1, "0": 0}, "capture_of_a_carrier": {"charge_before": 1, "captures": "electron", "zero_phonon_line_eV": 2.44, "relaxation_energy_eV": 0.29, "mean_phonon_energy_meV": 93, "huang_rhys_factor": 3.1, "classical_barrier_to_nonradiative_capture_eV": 4.06, "emission_peak_if_radiative_eV": 2.16, "emission_width_at_300_K_eV": 0.39}}, "bader_charges": {"method": "Bader's partition of r²SCAN's density in our DFT code, on VASP's structures and spins, in units of e. They are usually much smaller than formal charges.", "by_the_cell's_charge": {"+2": {"guest": 0.52, "nearest_neighbours": [{"element": "Si", "count": 3, "mean_charge": 2.82, "in_the_perfect_crystal": 2.89}, {"element": "C", "count": 6, "mean_charge": -2.72, "in_the_perfect_crystal": -2.89}]}, "+1": {"guest": 0.13, "nearest_neighbours": [{"element": "Si", "count": 6, "mean_charge": 2.84, "in_the_perfect_crystal": 2.89}, {"element": "C", "count": 4, "mean_charge": -2.73, "in_the_perfect_crystal": -2.89}]}, "0": {"guest": -0.08, "nearest_neighbours": [{"element": "Si", "count": 6, "mean_charge": 2.84, "in_the_perfect_crystal": 2.89}, {"element": "C", "count": 4, "mean_charge": -2.8, "in_the_perfect_crystal": -2.89}]}}}, "second_code": {"method": "Our DFT code repeated the stable states in r²SCAN as single points on VASP's structures and spins, with its own PAW files and its own energies of the elements. It then searched each for a lower electronic state, with the spin free and the atoms held. The structures, the band edges, any change in a larger supercell and any hydrogen-like estimate are taken from the first calculation, so those aren't checked.", "levels_above_valence_band": {"(+2/+1)": {"VASP_eV": 0.29, "dft_eV": 0.35, "difference_as_percent_of_the_gap": 1.9}, "(+1/0)": {"VASP_eV": 0.69, "dft_eV": 0.7, "difference_as_percent_of_the_gap": 0.4}}, "formation_energy_from_the_elements_in_mid_gap": {"VASP_eV": 3.8, "dft_eV": 3.81, "difference_as_percent": 0.3}, "search_by_charge": {"+2": "It found no state more than 0.05 eV lower.", "+1": "It found no state more than 0.05 eV lower.", "0": "It found no state more than 0.05 eV lower."}}, "g0w0": {"method": "Our DFT code ran G₀W₀ from r²SCAN, without spin–orbit coupling, on the host's own cell, with a k-mesh of 6×6×2, and on the defect's closed shells, with the supercell's 96 sites and one k-point. A closed shell's quasiparticle gives the level with the atoms held, and our own code corrects that for the cell's size, taking its charge as a point. VASP's energy of the relaxation that follows is added where an electron leaves, and subtracted where one arrives. A level that takes several electrons at once is the mean of its steps. These levels weren't converged in the cell's size or checked against measurements, and a d or f level can depend strongly on the functional from which G₀W₀ starts.", "host's_gap_eV": 3.47, "levels": {"(+1/0)": {"r²SCAN's_level_as_percent_of_HSE06's_gap": 22, "G₀W₀'s_level_above_its_valence_band_eV": 0.65, "as_percent_of_its_gap": 19, "steps": [{"from_charge": 0, "to_charge": 1, "G₀W₀'s_level_with_the_atoms_held_eV": 0.43, "r²SCAN's_relaxation_energy_eV": 0.25, "change_in_a_larger_supercell_eV": -0.03}]}}}}, "HSE06": {"method": {"name": "HSE06 supercell at one k-point, with the atoms relaxed from where r²SCAN left them after a search in PBEsol, and corrected for its size, with r²SCAN's changes of energy in a larger supercell of 184 atoms", "program": "Our DFT code, after the semilocal runs in VASP 6.6.1, with our own scripts for the search, the relaxations and the size correction", "known_error": "As it's run here, against 9 measured levels of interstitials (all in Si or Ge), this method was 0.13 eV off on average, or 12% of the gap (28% at worst), where guessing mid-gap is 26% off. Any that it didn't find in the gap (2) count as at its edge. That missed our pass mark, since it lacked over a fifth of the levels. It gave no value for 1 more. The tests of the method as it's run here weren't blind: the calculation, and our rules for which values count, were refined after results on those cases had been seen, though nothing was fitted to them."}, "values": {"host_band_gap_eV": 3.14, "stable_charges": [2, 1, 0], "further_charges_may_be_stable": true, "transition_levels": [{"charges": "+2/+1", "above_valence_band_eV": 0.42, "below_conduction_band_eV": 2.72}, {"charges": "+1/0", "above_valence_band_eV": 0.68, "below_conduction_band_eV": 2.46}], "capture_of_a_carrier": {"charge_before": 1, "captures": "electron", "zero_phonon_line_eV": 2.46, "relaxation_energy_eV": 0.39, "mean_phonon_energy_meV": 91, "huang_rhys_factor": 4.3, "classical_barrier_to_nonradiative_capture_eV": 2.73, "emission_peak_if_radiative_eV": 2.07, "emission_width_at_300_K_eV": 0.46}}}, "DD-RSH-CAM": {"method": {"name": "DD-RSH-CAM supercell at one k-point, with the atoms relaxed from where r²SCAN left them after a search in PBEsol, and corrected for its size, with r²SCAN's changes of energy in a larger supercell of 184 atoms", "program": "Our DFT code, after the semilocal runs in VASP 6.6.1, with our own scripts for the search, the relaxations and the size correction", "known_error": "As it's run here, against 9 measured levels of interstitials (all in Si or Ge), this method was 0.23 eV off on average, or 20% of the gap (54% at worst), and mostly too high, where guessing mid-gap is 26% off. Any that it didn't find in the gap (2) count as at its edge. That missed our pass mark, since it lacked over a fifth of the levels. It gave no value for 1 more. The tests of the method as it's run here weren't blind: the calculation, and our rules for which values count, were refined after results on those cases had been seen, though nothing was fitted to them."}, "values": {"host_band_gap_eV": 3.34, "stable_charges": [2, 1, 0], "further_charges_may_be_stable": true, "transition_levels": [{"charges": "+2/+1", "above_valence_band_eV": 1.4, "below_conduction_band_eV": 1.94}, {"charges": "+1/0", "above_valence_band_eV": 1.67, "below_conduction_band_eV": 1.67}], "capture_of_a_carrier": {"charge_before": 0, "captures": "hole", "zero_phonon_line_eV": 1.67, "relaxation_energy_eV": 0.43, "mean_phonon_energy_meV": 90, "huang_rhys_factor": 4.8, "classical_barrier_to_nonradiative_capture_eV": 0.89, "emission_peak_if_radiative_eV": 1.24, "emission_width_at_300_K_eV": 0.48}}}}, "agreement": "The functionals r²SCAN, HSE06 and DD-RSH-CAM agree that this defect can turn positive (a donor level), and that it is stable at a charge of +2, +1 and 0. A level counts here however deep it is, and needn't dope the crystal. Further charges may be stable in each. Of the levels that can be compared, (+2/+1) differs most: r²SCAN, HSE06 and DD-RSH-CAM put it 9%, 13% and 42% of the way up their gaps, and differ by 33% of the gap. These results aren't independent: the hybrids start from r²SCAN's structures and spins, or from each other's, and try no other charge, and r²SCAN takes HSE06's band edges.", "formation_energy_from_the_elements_in_mid_gap": {"about": "The guest comes from its element at 0 K, and any atom that it replaces returns to its own, so no compound limits their chemical potentials. The Fermi level is in the middle of HSE06's gap, and each method has its own lowest charge there. The elements have r²SCAN's structures and magnetic orders in each method, but for weak moments and moves worth under 0.05 eV, and any change that r²SCAN found in a larger supercell is added in each. Unless it's noted otherwise, the r²SCAN and rev-vdW-DF2 values are VASP's, shifted by our DFT code's difference from it on single points in r²SCAN. The HSE06 value comes from the same code and supercells as its levels, with no dispersion forces. The rev-vdW-DF2 value comes from single points in VASP on r²SCAN's structures and spins, at each charge within 0.5 eV of the lowest in r²SCAN. HSE06's and rev-vdW-DF2's formation energies haven't been checked against measurements. HSE06's value rests on elemental Ni, and a hybrid is poorly suited to a magnetic metal.", "r²SCAN": {"program": "VASP, shifted towards our DFT code", "charge": 0, "energy_eV": 3.81}, "HSE06": {"program": "our DFT code", "charge": 0, "energy_eV": 3.55, "by_charge_with_fermi_level_at_valence_band_top_eV": {"+2": 2.45, "+1": 2.87, "0": 3.55}}, "rev-vdW-DF2": {"program": "VASP, shifted towards our DFT code", "charge": 0, "energy_eV": 3.74}, "agreement": {"on_the_sign": "they agree", "spread_eV": 0.26, "spread_as_percent_of_the_mean_size": 7}}, "explaining_quantities": {"about": "These are for the first supercell, and the charges that came out stable, except those whose energy is only an estimate. Each functional relaxes from the last one's structure, and stops once it's predicted to gain under 8 meV more (16 in r²SCAN, after its first step), so distances may be a few hundredths of an Å off its own minimum, or still the last one's. One k-point can split bonds that should be equal, by as much as 6% for a soft centre in a narrow gap, and so a splitting of that size doesn't show a real distortion. A guest's move off its site may be false too. Orbitals are Kohn–Sham ones at the supercell's one k-point, which misses the band edges, and count from that functional's own valence-band top with no correction for the cell's charge, so they aren't transition levels. The nearest atoms needn't all be bonded.", "host_band_edges_on_r²SCAN's_structure_with_the_mean_potentials_aligned": {"r²SCAN": {"valence_band_top_eV": 0.0, "conduction_band_bottom_eV": 2.61}, "HSE06": {"valence_band_top_eV": -0.48, "conduction_band_bottom_eV": 2.66}}, "host_static_permittivity_in_r²SCAN_principal_values": [9.8, 9.8, 10.4], "r²SCAN": {"moments_and_shares": "within VASP's atomic spheres", "by_charge": {"+2": {"nearest_atoms_Å": {"C": [2.08, 2.08, 2.08, 2.28, 2.29, 2.29], "Si": [2.15, 2.15, 2.15, 2.53, 2.54, 2.54]}, "largest_move_of_a_host_atom_Å": 0.19, "the_cell's_moment_μB": 2, "moment_on_the_guest_μB": 1.13, "highest_filled_orbital": {"eV": -0.23, "percent_on_the_guest": 5}, "lowest_empty_orbital": {"eV": 0.8, "percent_on_the_guest": 67}}, "+1": {"nearest_atoms_Å": {"C": [1.94, 1.95, 1.96, 2.02], "Si": [2.24, 2.25, 2.26, 2.31, 2.32, 2.34]}, "largest_move_of_a_host_atom_Å": 0.11, "the_cell's_moment_μB": 1, "moment_on_the_guest_μB": 0.43, "highest_filled_orbital": {"eV": 0.06, "percent_on_the_guest": 47}, "lowest_empty_orbital": {"eV": 0.47, "percent_on_the_guest": 51}}, "0": {"no_atom_moved_in_this_functional": true, "nearest_atoms_Å": {"C": [1.98, 1.98, 1.98, 1.98], "Si": [2.25, 2.25, 2.26, 2.26, 2.26, 2.27]}, "largest_move_of_a_host_atom_Å": 0.1, "the_cell's_moment_μB": 0, "highest_filled_orbital": {"eV": 0.33, "percent_on_the_guest": 46}, "lowest_empty_orbital": {"eV": 2.99, "percent_on_the_guest": 1}}}}, "HSE06": {"moments_and_shares": "Hirshfeld's and Voronoi's, in our DFT code", "by_charge": {"+2": {"nearest_atoms_Å": {"C": [2.08, 2.08, 2.09, 2.26, 2.27, 2.27], "Si": [2.15, 2.15, 2.16, 2.55, 2.55, 2.55]}, "largest_move_of_a_host_atom_Å": 0.2, "the_cell's_moment_μB": 2, "moment_on_the_guest_μB": 1.3, "highest_filled_orbital": {"eV": -0.27, "percent_on_the_guest": 1}, "lowest_empty_orbital": {"eV": 1.91, "percent_on_the_guest": 54}}, "+1": {"nearest_atoms_Å": {"C": [1.93, 1.94, 1.94, 2.02], "Si": [2.25, 2.26, 2.27, 2.32, 2.33, 2.36]}, "largest_move_of_a_host_atom_Å": 0.13, "the_cell's_moment_μB": 1, "moment_on_the_guest_μB": 0.66, "highest_filled_orbital": {"eV": -0.13, "percent_on_the_guest": 4}, "lowest_empty_orbital": {"eV": 1.69, "percent_on_the_guest": 45}}, "0": {"nearest_atoms_Å": {"C": [1.98, 1.98, 1.98, 1.99], "Si": [2.24, 2.25, 2.25, 2.26, 2.26, 2.27]}, "largest_move_of_a_host_atom_Å": 0.1, "the_cell's_moment_μB": 0, "highest_filled_orbital": {"eV": 0.23, "percent_on_the_guest": 24}, "lowest_empty_orbital": {"eV": 3.53, "percent_on_the_guest": 0}}}}, "DD-RSH-CAM": {"moments_and_shares": "Hirshfeld's and Voronoi's, in our DFT code", "by_charge": {"+2": {"nearest_atoms_Å": {"C": [2.08, 2.08, 2.09, 2.27, 2.27, 2.27], "Si": [2.17, 2.17, 2.17, 2.55, 2.55, 2.55]}, "largest_move_of_a_host_atom_Å": 0.22, "the_cell's_moment_μB": 2, "moment_on_the_guest_μB": 1.57, "highest_filled_orbital": {"eV": -0.28, "percent_on_the_guest": 0}, "lowest_empty_orbital": {"eV": 3.34, "percent_on_the_guest": 24}}, "+1": {"nearest_atoms_Å": {"C": [1.95, 1.95, 1.95, 2.02], "Si": [2.26, 2.27, 2.27, 2.32, 2.33, 2.35]}, "largest_move_of_a_host_atom_Å": 0.13, "the_cell's_moment_μB": 1, "moment_on_the_guest_μB": 0.88, "highest_filled_orbital": {"eV": -0.17, "percent_on_the_guest": 2}, "lowest_empty_orbital": {"eV": 3.09, "percent_on_the_guest": 29}}, "0": {"nearest_atoms_Å": {"C": [1.98, 1.98, 1.98, 1.99], "Si": [2.24, 2.24, 2.24, 2.25, 2.26, 2.26]}, "largest_move_of_a_host_atom_Å": 0.1, "the_cell's_moment_μB": 0, "highest_filled_orbital": {"eV": 0.15, "percent_on_the_guest": 18}, "lowest_empty_orbital": {"eV": 3.74, "percent_on_the_guest": 0}}}}}, "structure": {"host": {"relaxed_in": "r²SCAN", "relaxed_by": "our DFT code", "cell": {"a": 3.078, "c": 10.077}, "sites": [["Si", "2a", 0, 0, 0], ["Si", "2b", "1/3", "2/3", 0.2501], ["C", "2a", 0, 0, 0.1874], ["C", "2b", "1/3", "2/3", 0.4381]], "starting_structure": "a calculated one from the Alexandria database"}, "defect_in_r²SCAN": {"supercell_vectors_Å": [[0.0, 0.0, 10.077], [9.233, 5.331, 0.0], [0.0, 10.662, 0.0]], "the_16_nearest_atoms_from_the_guest_by_charge_Å": {"+2": [["C", -1.54, 0.9, 1.07], ["C", 0.01, -1.78, 1.07], ["C", 1.55, 0.89, 1.07], ["Si", 0.01, -1.95, -0.9], ["Si", -1.68, 0.98, -0.9], ["Si", 1.69, 0.98, -0.9], ["C", -1.53, -0.88, -1.44], ["C", 1.54, -0.88, -1.44], ["C", 0.01, 1.78, -1.45], ["Si", -1.59, -0.92, 1.75], ["Si", 1.6, -0.92, 1.75], ["Si", 0.01, 1.85, 1.75], ["Si", -3.08, -1.78, -0.81], ["Si", 3.1, -1.78, -0.81], ["Si", 0.01, 3.57, -0.81], ["C", -3.09, -1.78, 1.08]], "+1": [["C", 1.6, -0.94, 0.58], ["C", -0.03, 1.86, 0.57], ["C", -1.63, -0.93, 0.55], ["C", -0.03, -0.01, -2.02], ["Si", 1.6, 0.92, 1.26], ["Si", 0.01, -1.87, 1.26], ["Si", -1.62, 0.94, 1.26], ["Si", 1.59, -0.93, -1.38], ["Si", -0.02, 1.85, -1.39], ["Si", -1.63, -0.94, -1.4], ["C", 1.53, 0.89, 3.11], ["C", -0.02, -1.79, 3.11], ["C", -1.56, 0.89, 3.11], ["C", 3.08, 1.78, 0.56], ["C", -0.02, -3.58, 0.56], ["C", -3.12, 1.78, 0.56]], "0": [["C", 0.01, 1.87, 0.65], ["C", -1.62, -0.94, 0.65], ["C", 1.63, -0.93, 0.65], ["C", 0.01, 0.0, -1.98], ["Si", -1.59, 0.92, 1.3], ["Si", 0.0, -1.84, 1.3], ["Si", 1.6, 0.92, 1.3], ["Si", -1.59, -0.92, -1.31], ["Si", 0.01, 1.84, -1.31], ["Si", 1.6, -0.92, -1.31], ["C", -3.09, 1.79, 0.62], ["C", -3.09, 0.0, -1.9], ["C", 0.0, -3.58, 0.62], ["C", -1.54, 0.89, 3.17], ["C", -1.55, 2.68, -1.9], ["C", -1.54, -2.69, -1.9]]}}}, "notes": {"on all the methods": ["Charges from +4 to 0 were calculated, in a supercell of 96 atoms whose images lie 10.1 Å apart. There, at one mean-value k-point, away from Γ, VASP relaxed 79 defect structures with PBEsol, and then, with r²SCAN, the best at each charge that the defect held. A relaxation stops, often at its first step in the second functional, once it is predicted to gain under 4 meV more in the first or 8 meV in the second (16 after its first step), and that gain is counted. One that runs out of steps may have up to 50 meV left. The size correction (after Kumagai and Oba) uses a static permittivity of 9.8 to 10.4 by axis. Of the structures in PBEsol, 36 began from random places, at charges of +2, +1 and 0. Where PBEsol left other forms near the best there, the lowest few were relaxed in r²SCAN too. Last, four in PBEsol began from the best structure of a nearby charge. That stage found no clearly lower state that is counted.", "Only its likeliest places and some random ones were calculated, so a lower one may have been missed.", "A guest that takes a host atom's site, and leaves that atom between the others, can count as this defect too, but the search often misses such forms. The values aren't compared with those of the two as separate defects, which may cost less.", "Only the nearest neighbours are listed, so longer bonds may be left out.", "Every value leaves out spin–orbit coupling, which in r²SCAN hardly changes the host's gap.", "The host was relaxed with its symmetry kept. On a coarser k-mesh that both codes took, VASP's gap with the supercell's PAW files differs from our DFT code's in HSE06 by +0.004 eV (+0.1%), and in DD-RSH-CAM by +0.027 eV (+0.8%).", "DD-RSH-CAM's share of exact exchange comes from the electronic permittivity in r²SCAN, and wasn't made self-consistent. Fitted to the screening in the random-phase approximation on r²SCAN's bands, its inverse range is 1.45 Å⁻¹.", "The search can still miss a lower structure. In 91 settled defects of a random sample, twelve further random starting structures at each charge that they held lowered the least energy at some Fermi level by over 0.1 eV in 11, in r²SCAN's first supercell. The median of those falls was 0.4 eV (17% of the gap), and the largest 1.9 eV. Counting unstable charges too, 27 of 424 states fell by over 0.1 eV. This record's values include no such further random structures.", "To scale any error here, 0.1 eV is 3.2% of this crystal's gap in HSE06. The tests and other runs of ours that the methods' notes cite mostly used earlier builds of the programs."], "on r²SCAN": ["Aligned by the mean electrostatic potential, HSE06's valence-band top lies 0.48 eV below r²SCAN's, and its conduction-band bottom 0.05 eV above r²SCAN's, whose gap is 2.61 eV with the supercell's settings. Unless it is said below, a deep level stays put while those edges move, so its depth changes by that edge's shift.", "With r²SCAN, VASP also relaxed the states that are stable or nearly so in a larger supercell, of 184 atoms whose images lie 13.0 Å apart, and corrected them likewise. That changed their energies by −0.06 eV at +2, +0.03 eV at +1 and −0.01 eV at 0. The results include those changes, while the structures and the relaxation that follows a capture are the first cell's. Any other charge takes the change of the nearest one that was repeated. Counting from the valence-band top, the first cell alone gave (+2/+1) at 0.21 eV; (+1/0) at 0.73 eV.", "At a charge of +2, with two unpaired electrons and 66% of the atoms' spin on one Ni, it has 6 C at 2.08 to 2.29 Å and 3 Si at 2.15 Å. At a charge of +1, with one unpaired electron and 53% of the atoms' spin on one Ni, it has 4 C at 1.94 to 2.02 Å and 6 Si at 2.24 to 2.34 Å. At a charge of 0, it has 4 C at 1.98 Å and 6 Si at 2.26 Å.", "From its element at 0 K, whatever else that would form, it costs 0.49 eV less.", "At a charge of +1 the defect can capture an electron from the conduction-band bottom, which frees 2.44 eV. The atoms then move, by 0.8 amu^½ Å in mass-weighted distance, and give 0.29 eV to phonons, so the emission peaks at 2.16 eV. Of that relaxation, 0.10 eV is the correction for the cell's size, mostly for the ions' polarisation beyond it. The motion and its forces are only those within the cell. By the forces that set off that motion, the phonons' mean energy is 93 meV, and so the Huang–Rhys factor is 3.1. That makes the band 0.38 eV wide at half its height in the cold, and 0.39 eV at 300 K. The two states' parabolas cross 4.1 eV up, which is the classical barrier to capture without light. Any error in HSE06's gap passes into these energies. Stiff modes rule the phonons' mean energy, so the Huang–Rhys factor is a lower bound. This isn't the light of a transition within Ni's own d or f shells, which wasn't calculated. In our tests of an earlier version of this method in GaN, emission peaks were 0.15 to 0.9 eV too low, or 4 to 26% of its gap.", "Where Ni has a partly filled d or f shell, its levels are less sure, since r²SCAN misplaces such a shell. No run was made at a negative charge, since the search stops where PBEsol shows no level of the defect's own for more electrons, so such a state isn't ruled out. That near the valence-band top, and at so high a charge, (+2/+1) may not lie in the gap at all, given the error of the correction for the cell's size.", "These numbers aren't settled, and are only for information. With the Fermi level at the valence-band top, the formation energy came out at 5.70 eV at a charge of +4.", "The level (+2/+1) lies inside r²SCAN's own valence band, and would leave the gap if it moved with that edge to HSE06's. HSE06 often makes so wide a gap too narrow, by a few tenths of an eV or, in the widest, by over 2 eV, so levels may lie further from one edge or both than is given, and one just inside the true gap may be missed. The edges' error also passes into the formation energies of charged states, and of those with a shallow or localised carrier.", "The chemical potentials rest on energies at 0 K in r²SCAN, by our DFT code, of the elements, the host and any competing phases, each relaxed within its symmetry and searched for lower magnetic states in small cells. Those phases were picked from lists of known and predicted crystals by earlier calculations and learned potentials' estimates, so one may have been missed. Unmeasured cells that seem to be only the host with a little of the guest weren't counted."], "on HSE06": ["Our DFT code then relaxed the perfect cell and five of the defect's structures in HSE06, on the same lattice. The perfect cell's atoms hardly moved. The valence-band top and the gap of 3.14 eV are HSE06's by our DFT code for the crystal's own cell, whose atoms were relaxed likewise, but on a k-mesh and with its symmetry kept. That hardly changed the gap.", "At each structure's end our DFT code searched for a lower electronic state, with the net spin free. The atoms were held in that search, so it can miss a state that is lower only once they have moved. At a charge of +4 it found a state 0.16 eV lower, with a net moment of 0.0 μB, which isn't counted, since a carrier is in a band or a wide orbital there, which gains too much by exchange with itself in so small a cell.", "With r²SCAN, VASP also relaxed the states that are stable or nearly so in a larger supercell, of 184 atoms whose images lie 13.0 Å apart, and corrected them likewise. That changed their energies by −0.06 eV at +2, +0.03 eV at +1 and −0.01 eV at 0. HSE06 wasn't run in that cell, and its energies at those charges are given the same changes. Any other charge takes the change of the nearest one that was repeated.", "As the Fermi level rises through the gap, the defect's charge goes from +2 to +1, then 0. (+2/+1) lies 0.42 eV above the valence-band top and 2.72 eV below the conduction-band bottom. (+1/0) lies 0.68 eV above the valence-band top and 2.46 eV below the conduction-band bottom. No negative state was found to be stable in the gap.", "Counting from the valence-band top, the study from r²SCAN's energies, in the same gap, has (+2/+1) at 0.29 eV; (+1/0) at 0.69 eV.", "At a charge of +2, with two unpaired electrons and 65% of the atoms' spin on one Ni, it has 6 C at 2.08 to 2.27 Å and 3 Si at 2.15 Å. At a charge of +1, with one unpaired electron and 65% of the atoms' spin on one Ni, it has 4 C at 1.93 to 2.02 Å and 6 Si at 2.25 to 2.36 Å. At a charge of 0, it has 4 C at 1.98 Å and 6 Si at 2.25 Å.", "The defect's own relaxation in HSE06 gained 0.06 eV at +4, 0.01 eV at +2, 0.01 eV at +1 and 0.01 eV at 0.", "At a charge of +1 the defect can capture an electron from the conduction-band bottom, which frees 2.46 eV. The atoms then move, by 0.9 amu^½ Å in mass-weighted distance, and give 0.39 eV to phonons, so the emission peaks at 2.07 eV. Of that relaxation, 0.10 eV is the correction for the cell's size, mostly for the ions' polarisation beyond it. The motion and its forces are only those within the cell. By the forces that set off that motion, the phonons' mean energy is 91 meV, and so the Huang–Rhys factor is 4.3. That makes the band 0.45 eV wide at half its height in the cold, and 0.46 eV at 300 K. The two states' parabolas cross 2.7 eV up, which is the classical barrier to capture without light. Any error in HSE06's gap passes into these energies. Stiff modes rule the phonons' mean energy, so the Huang–Rhys factor is a lower bound. This isn't the light of a transition within Ni's own d or f shells, which wasn't calculated. This hybrid's light, as it's calculated here, wasn't checked against measurement.", "Where Ni has a partly filled d or f shell, its levels are less sure, since its starting structures and spins come from semilocal functionals, and a hybrid too can misplace such a shell. No run was made at a negative charge, since the search stops where PBEsol shows no level of the defect's own for more electrons, so such a state isn't ruled out.", "HSE06 often makes so wide a gap too narrow, by a few tenths of an eV or, in the widest, by over 2 eV, so levels may lie further from one edge or both than is given, and one just inside the true gap may be missed."], "on DD-RSH-CAM": ["Our DFT code then relaxed the perfect cell and five of the defect's structures in DD-RSH-CAM, on the same lattice. The perfect cell's atoms hardly moved. The valence-band top and the gap of 3.34 eV are DD-RSH-CAM's by our DFT code for the crystal's own cell, whose atoms were relaxed likewise, but on a k-mesh and with its symmetry kept. That hardly changed the gap. DD-RSH-CAM's share of exact exchange falls from 100% at short range to 15% at long range, which is the inverse of the crystal's electronic permittivity, and is half way between at 0.3 Å.", "At each structure's end our DFT code searched for a lower electronic state, with the net spin free. The atoms were held in that search, so it can miss a state that is lower only once they have moved. For the states that count it found none more than 0.03 eV lower.", "With r²SCAN, VASP also relaxed the states that are stable or nearly so in a larger supercell, of 184 atoms whose images lie 13.0 Å apart, and corrected them likewise. That changed their energies by −0.06 eV at +2, +0.03 eV at +1 and −0.01 eV at 0. DD-RSH-CAM wasn't run in that cell, and its energies at those charges are given the same changes. Any other charge takes the change of the nearest one that was repeated.", "As the Fermi level rises through the gap, the defect's charge goes from +2 to +1, then 0. (+2/+1) lies 1.40 eV above the valence-band top and 1.94 eV below the conduction-band bottom. (+1/0) lies 1.67 eV above the valence-band top and 1.67 eV below the conduction-band bottom. No negative state was found to be stable in the gap.", "Counting from the valence-band top, the study from r²SCAN's energies, in HSE06's gap of 3.1 eV, has (+2/+1) at 0.29 eV; (+1/0) at 0.69 eV. That puts (+2/+1) 2.85 eV and (+1/0) 2.44 eV below HSE06's conduction-band bottom.", "At a charge of +2, with two unpaired electrons and 79% of the atoms' spin on one Ni, it has 6 C at 2.08 to 2.27 Å and 3 Si at 2.17 Å. At a charge of +1, with one unpaired electron and 84% of the atoms' spin on one Ni, it has 4 C at 1.95 to 2.02 Å and 6 Si at 2.26 to 2.35 Å. At a charge of 0, it has 4 C at 1.98 Å and 6 Si at 2.25 Å.", "In DD-RSH-CAM some of the charge is in a band at a charge of +4, so that state is left out.", "The defect's own relaxation in DD-RSH-CAM gained 0.04 eV at +2, 0.03 eV at +1 and 0.01 eV at 0.", "At a charge of 0 the defect can capture a hole from the valence-band top, which frees 1.67 eV. The atoms then move, by 0.9 amu^½ Å in mass-weighted distance, and give 0.43 eV to phonons, so the emission peaks at 1.24 eV. Of that relaxation, 0.11 eV is the correction for the cell's size, mostly for the ions' polarisation beyond it. The motion and its forces are only those within the cell. By the forces that set off that motion, the phonons' mean energy is 90 meV, and so the Huang–Rhys factor is 4.8. That makes the band 0.46 eV wide at half its height in the cold, and 0.48 eV at 300 K. The two states' parabolas cross 0.89 eV up, which is the classical barrier to capture without light. Any error in DD-RSH-CAM's gap passes into these energies. Stiff modes rule the phonons' mean energy, so the Huang–Rhys factor is a lower bound. This isn't the light of a transition within Ni's own d or f shells, which wasn't calculated. This hybrid's light, as it's calculated here, wasn't checked against measurement.", "Where Ni has a partly filled d or f shell, its levels are less sure, since its starting structures and spins come from semilocal functionals, and a hybrid too can misplace such a shell. No run was made at a negative charge, since the search stops where PBEsol shows no level of the defect's own for more electrons, so such a state isn't ruled out."]}, "run_times": ["HSE06 single point, with a search for lower states, in our DFT code (96 atoms): 147 s on 8 vCPUs (AMD EPYC).", "HSE06 relaxation, with a search for lower states, in our DFT code (96 atoms): 65 s on 8 vCPUs (AMD EPYC).", "HSE06 band edges of the host in our DFT code, 2 runs (8 atoms): 6 to 9 s each on 16 vCPUs (AMD EPYC).", "HSE06 relaxation of the host's own cell in our DFT code (8 atoms): 11 s on 8 vCPUs (AMD EPYC).", "HSE06 relaxation, with a search for lower states, in our DFT code, 5 runs (97 atoms): 17 to 26 s each on one H200.", "DD-RSH-CAM single point, with a search for lower states, in our DFT code, 2 runs (96 to 97 atoms): 237 to 1,346 s each on 8 vCPUs (AMD EPYC).", "DD-RSH-CAM relaxation, with a search for lower states, in our DFT code (96 atoms): 75 s on 8 vCPUs (AMD EPYC).", "DD-RSH-CAM band edges of the host in our DFT code, 2 runs (8 atoms): 7 to 9 s each on 16 vCPUs (AMD EPYC).", "DD-RSH-CAM relaxation of the host's own cell in our DFT code (8 atoms): 19 s on 8 vCPUs (AMD EPYC).", "DD-RSH-CAM relaxation, with a search for lower states, in our DFT code, 5 runs (97 atoms): 20 to 94 s each on one H200.", "HSE06 single point, with a search for lower states, in our DFT code (97 atoms): 15 s on one H200.", "HSE06 single point of a reference in our DFT code (1 atoms): 65 s on 8 vCPUs (AMD EPYC).", "r²SCAN single point, with a search for lower states, in our DFT code, 4 runs (96 to 97 atoms): 34 to 108 s each on 8 vCPUs (AMD EPYC, Intel Xeon).", "r²SCAN single point of a reference in our DFT code (1 atoms): 4 s on 8 vCPUs (AMD EPYC).", "G₀W₀ of the host in our DFT code (8 atoms): 8 s on 16 vCPUs (AMD EPYC).", "G₀W₀ of a doped supercell in our DFT code (97 atoms): 41 s on 16 vCPUs (AMD EPYC)."]}